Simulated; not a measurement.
{"material": "amorphous Zr₀.₇Si₀.₃O₁.₇₁N₀.₁₉ on GaN", "family": "amorphous insulators on GaN and silicon carbide", "design": {"channel": "GaN", "host": "Zr", "guest": "Si", "share": 0.3, "nitrogen": 0.1}, "what": "one periodic stack of amorphous Zr₀.₇Si₀.₃O₁.₇₁N₀.₁₉ and GaN(0001), with two interfaces", "formula": "Ga120Zr26H18N128O71Si11", "method": "Quenched from the melt with the learned potential PET-MAD, and partly relaxed in r²SCAN with the channel's inner planes held. The barriers use this stack's line-up, HSE06 edges for the channel, and dielectric-dependent PBE0 edges for the vibrating glass. The channel is two mirrored halves, whose backs are capped with hydrogen and face each other across a gap.", "check_against_measurements": {"summary": "Barriers for holes were compared with 18 photoemission values from three groups, mostly of simple oxides on GaN. A change of insulator within one group's values was 0.63 eV off, against 1.03 eV for predicting no change, but among the metal oxides alone it was hardly better than predicting no change. Barriers for electrons failed the same check (1.6 eV off, no better than no change), and oxynitrides, the interface's own dipole and the other properties are unchecked.", "properties": {"barrier for holes": {"bar": "missed, with an error in a change of 0.63 eV, where 0.5 was allowed and predicting no change gives 1.03", "least_change_taken_as_resolved": "0.65 eV"}}, "failed": {"barrier for electrons": "an error in a change of 1.63 eV, against a bar of 0.50 and 1.60 for predicting no change"}}, "known_limit": "Against 12 measured cases on GaN and SiC, ten of this method's conduction edges were within about 0.8 eV, as often high as low. MgO's was about 3 eV too low, and that of an oxide of Al and Ti 1.5 eV too high. So a change in the barrier for electrons between insulators was no better than predicting none.", "caveats": ["By our own rule, a cell is partly crystallised if its cations' strongest Bragg peak is over half a perfect crystal's. Glassy ones have 0.15 to 0.4 of it, and some lie between.", "The hybrid's gaps of these glasses can miss those of real films by about 2 eV either way. Silica's is 9.9 eV against a measured 8.9 (Afanas'ev and Stesmans, 2000), and MgO's barriers on GaN are 2.3 eV for holes and 0.1 for electrons, against a measured 1.2 and 2.8 (Supardan and colleagues, 2019)."], "against_photoemission": "This very pair wasn't compared. In the check's ZrO₂ on GaN, the insulator's conduction edge over the channel's valence edge is 0.32 eV below one group's measured value, and the barrier for holes is 0.75 eV above one group's measured value. Nitrogen moves the valence edge, and this design may miss by another amount.", "quench_ps": 13.8, "partly_crystallised": false, "strongest_bragg_peak_of_the_cations": 0.345, "barriers_ev": {"electrons": 2.038, "holes": 0.49}, "r2scan_gap_at_one_k_point_ev": 2.16, "largest_force_left_ev_angstrom": 0.08, "structure_from_learned_potential": {"lattice_angstrom": [[9.567, 5.524, 0.0], [-9.567, 5.524, 0.0], [0.0, 0.0, 45.479]], "sites_fractional": [["Ga", 0.9947, 0.5014, 0.6166], ["Ga", 0.1637, 0.8334, 0.6149], ["Ga", 0.0037, 0.0033, 0.6182], ["Ga", 0.1635, 0.3317, 0.6168], ["Ga", 0.3283, 0.6678, 0.6182], ["Ga", 0.3361, 0.1757, 0.6121], ["Ga", 0.5003, 0.504, 0.6172], ["Ga", 0.6654, 0.8351, 0.6161], ["Ga", 0.4946, 0.9993, 0.617], ["Ga", 0.6621, 0.3333, 0.6169], ["Ga", 0.8293, 0.6683, 0.6154], ["Ga", 0.8274, 0.1671, 0.6183], ["N", 0.1625, 0.6654, 0.6028], ["N", 0.331, 0.0021, 0.6022], ["N", 0.1645, 0.1688, 0.6016], ["N", 0.3293, 0.5013, 0.6042], ["N", 0.495, 0.8335, 0.6029], ["N", 0.5037, 0.3413, 0.6011], ["N", 0.6638, 0.6695, 0.602], ["N", 0.8359, 0.0041, 0.6044], ["N", 0.6614, 0.1652, 0.6032], ["N", 0.8298, 0.4991, 0.6024], ["N", 0.9981, 0.8362, 0.6028], ["N", 0.9964, 0.3341, 0.6039], ["Ga", 0.1664, 0.666, 0.5598], ["Ga", 0.3336, 0.9999, 0.5593], ["Ga", 0.1654, 0.1667, 0.5592], ["Ga", 0.3329, 0.5003, 0.5605], ["Ga", 0.499, 0.8332, 0.56], ["Ga", 0.5018, 0.3354, 0.5589], ["Ga", 0.666, 0.6667, 0.5596], ["Ga", 0.8342, 0.0009, 0.5606], ["Ga", 0.6661, 0.1665, 0.5601], ["Ga", 0.8329, 0.4995, 0.5597], ["Ga", 0.9996, 0.8341, 0.5598], ["Ga", 0.9994, 0.3333, 0.5604], ["N", 0.0, 0.5, 0.5458], ["N", 0.1667, 0.8333, 0.5458], ["N", 0.0, 0.0, 0.5458], ["N", 0.1667, 0.3333, 0.5458], ["N", 0.3333, 0.6667, 0.5458], ["N", 0.3333, 0.1667, 0.5458], ["N", 0.5, 0.5, 0.5458], ["N", 0.6667, 0.8333, 0.5458], ["N", 0.5, 0.0, 0.5458], ["N", 0.6667, 0.3333, 0.5458], ["N", 0.8333, 0.6667, 0.5458], ["N", 0.8333, 0.1667, 0.5458], ["Ga", 0.0, 0.5, 0.5027], ["Ga", 0.1667, 0.8333, 0.5027], ["Ga", 0.0, 0.0, 0.5027], ["Ga", 0.1667, 0.3333, 0.5027], ["Ga", 0.3333, 0.6667, 0.5027], ["Ga", 0.3333, 0.1667, 0.5027], ["Ga", 0.5, 0.5, 0.5027], ["Ga", 0.6667, 0.8333, 0.5027], ["Ga", 0.5, 0.0, 0.5027], ["Ga", 0.6667, 0.3333, 0.5027], ["Ga", 0.8333, 0.6667, 0.5027], ["Ga", 0.8333, 0.1667, 0.5027], ["N", 0.1667, 0.6667, 0.4887], ["N", 0.3333, 1.0, 0.4887], ["N", 0.1667, 0.1667, 0.4887], ["N", 0.3333, 0.5, 0.4887], ["N", 0.5, 0.8333, 0.4887], ["N", 0.5, 0.3333, 0.4887], ["N", 0.6667, 0.6667, 0.4887], ["N", 0.8333, 1.0, 0.4887], ["N", 0.6667, 0.1667, 0.4887], ["N", 0.8333, 0.5, 0.4887], ["N", 0.0, 0.8333, 0.4887], ["N", 1.0, 0.3333, 0.4887], ["Ga", 0.1667, 0.6667, 0.4456], ["Ga", 0.3333, 1.0, 0.4456], ["Ga", 0.1667, 0.1667, 0.4456], ["Ga", 0.3333, 0.5, 0.4456], ["Ga", 0.5, 0.8333, 0.4456], ["Ga", 0.5, 0.3333, 0.4456], ["Ga", 0.6667, 0.6667, 0.4456], ["Ga", 0.8333, 1.0, 0.4456], ["Ga", 0.6667, 0.1667, 0.4456], ["Ga", 0.8333, 0.5, 0.4456], ["Ga", 0.0, 0.8333, 0.4456], ["Ga", 1.0, 0.3333, 0.4456], ["N", 0.0, 0.5, 0.4315], ["N", 0.1667, 0.8333, 0.4315], ["N", 0.0, 0.0, 0.4315], ["N", 0.1667, 0.3333, 0.4315], ["N", 0.3333, 0.6667, 0.4315], ["N", 0.3333, 0.1667, 0.4315], ["N", 0.5, 0.5, 0.4315], ["N", 0.6667, 0.8333, 0.4315], ["N", 0.5, 0.0, 0.4315], ["N", 0.6667, 0.3333, 0.4315], ["N", 0.8333, 0.6667, 0.4315], ["N", 0.8333, 0.1667, 0.4315], ["Ga", 0.0, 0.5, 0.3885], ["Ga", 0.1667, 0.8333, 0.3885], ["Ga", 0.0, 0.0, 0.3885], ["Ga", 0.1667, 0.3333, 0.3885], ["Ga", 0.3333, 0.6667, 0.3885], ["Ga", 0.3333, 0.1667, 0.3885], ["Ga", 0.5, 0.5, 0.3885], ["Ga", 0.6667, 0.8333, 0.3885], ["Ga", 0.5, 0.0, 0.3885], ["Ga", 0.6667, 0.3333, 0.3885], ["Ga", 0.8333, 0.6667, 0.3885], ["Ga", 0.8333, 0.1667, 0.3885], ["N", 0.1667, 0.6667, 0.3744], ["N", 0.3333, 1.0, 0.3744], ["N", 0.1667, 0.1667, 0.3744], ["N", 0.3333, 0.5, 0.3744], ["N", 0.5, 0.8333, 0.3744], ["N", 0.5, 0.3333, 0.3744], ["N", 0.6667, 0.6667, 0.3744], ["N", 0.8333, 1.0, 0.3744], ["N", 0.6667, 0.1667, 0.3744], ["N", 0.8333, 0.5, 0.3744], ["N", 0.0, 0.8333, 0.3744], ["N", 1.0, 0.3333, 0.3744], ["H", 0.3333, 1.0, 0.352], ["H", 0.1667, 0.1667, 0.352], ["H", 0.3333, 0.5, 0.352], ["H", 0.5, 0.8333, 0.352], ["H", 0.6667, 0.6667, 0.352], ["H", 0.6667, 0.1667, 0.352], ["H", 0.8333, 0.5, 0.352], ["H", 0.0, 0.8333, 0.352], ["H", 1.0, 0.3333, 0.352], ["Ga", 0.0017, 0.4986, 0.9992], ["Ga", 0.1704, 0.8355, 0.9983], ["Ga", 0.9984, 0.9975, 0.9981], ["Ga", 0.1686, 0.3393, 0.9982], ["Ga", 0.3356, 0.6714, 0.0011], ["Ga", 0.3341, 0.1689, 0.0077], ["Ga", 0.5005, 0.505, 0.0018], ["Ga", 0.6703, 0.8324, 0.9979], ["Ga", 0.5066, 0.0052, 0.0027], ["Ga", 0.6724, 0.3395, 0.9982], ["Ga", 0.8386, 0.6681, 0.0031], ["Ga", 0.8335, 0.1685, 0.9982], ["N", 0.1672, 0.668, 0.0135], ["N", 0.3363, 0.0025, 0.0148], ["N", 0.1656, 0.1688, 0.0128], ["N", 0.3337, 0.5043, 0.0147], ["N", 0.5049, 0.8357, 0.0141], ["N", 0.5025, 0.3366, 0.0141], ["N", 0.6688, 0.667, 0.015], ["N", 0.834, 0.0023, 0.0129], ["N", 0.6703, 0.1727, 0.0141], ["N", 0.8365, 0.4992, 0.015], ["N", 0.0083, 0.8382, 0.0146], ["N", 0.9999, 0.332, 0.0138], ["Ga", 0.166, 0.6664, 0.0567], ["Ga", 0.3331, 0.9983, 0.0581], ["Ga", 0.1639, 0.1668, 0.0571], ["Ga", 0.3327, 0.5004, 0.0573], ["Ga", 0.5013, 0.8329, 0.0571], ["Ga", 0.5027, 0.3355, 0.0578], ["Ga", 0.6672, 0.6675, 0.0575], ["Ga", 0.833, 0.0004, 0.0561], ["Ga", 0.6685, 0.1684, 0.0569], ["Ga", 0.8341, 0.4994, 0.0573], ["Ga", 0.002, 0.8347, 0.0571], ["Ga", 0.9994, 0.333, 0.0565], ["N", 0.0, 0.5, 0.0712], ["N", 0.1667, 0.8333, 0.0712], ["N", 0.0, 0.0, 0.0712], ["N", 0.1667, 0.3333, 0.0712], ["N", 0.3333, 0.6667, 0.0712], ["N", 0.3333, 0.1667, 0.0712], ["N", 0.5, 0.5, 0.0712], ["N", 0.6667, 0.8333, 0.0712], ["N", 0.5, 0.0, 0.0712], ["N", 0.6667, 0.3333, 0.0712], ["N", 0.8333, 0.6667, 0.0712], ["N", 0.8333, 0.1667, 0.0712], ["Ga", 0.0, 0.5, 0.1142], ["Ga", 0.1667, 0.8333, 0.1142], ["Ga", 0.0, 0.0, 0.1142], ["Ga", 0.1667, 0.3333, 0.1142], ["Ga", 0.3333, 0.6667, 0.1142], ["Ga", 0.3333, 0.1667, 0.1142], ["Ga", 0.5, 0.5, 0.1142], ["Ga", 0.6667, 0.8333, 0.1142], ["Ga", 0.5, 0.0, 0.1142], ["Ga", 0.6667, 0.3333, 0.1142], ["Ga", 0.8333, 0.6667, 0.1142], ["Ga", 0.8333, 0.1667, 0.1142], ["N", 0.1667, 0.6667, 0.1283], ["N", 0.3333, 1.0, 0.1283], ["N", 0.1667, 0.1667, 0.1283], ["N", 0.3333, 0.5, 0.1283], ["N", 0.5, 0.8333, 0.1283], ["N", 0.5, 0.3333, 0.1283], ["N", 0.6667, 0.6667, 0.1283], ["N", 0.8333, 1.0, 0.1283], ["N", 0.6667, 0.1667, 0.1283], ["N", 0.8333, 0.5, 0.1283], ["N", 0.0, 0.8333, 0.1283], ["N", 1.0, 0.3333, 0.1283], ["Ga", 0.1667, 0.6667, 0.1713], ["Ga", 0.3333, 1.0, 0.1713], ["Ga", 0.1667, 0.1667, 0.1713], ["Ga", 0.3333, 0.5, 0.1713], ["Ga", 0.5, 0.8333, 0.1713], ["Ga", 0.5, 0.3333, 0.1713], ["Ga", 0.6667, 0.6667, 0.1713], ["Ga", 0.8333, 1.0, 0.1713], ["Ga", 0.6667, 0.1667, 0.1713], ["Ga", 0.8333, 0.5, 0.1713], ["Ga", 0.0, 0.8333, 0.1713], ["Ga", 1.0, 0.3333, 0.1713], ["N", 0.0, 0.5, 0.1854], ["N", 0.1667, 0.8333, 0.1854], ["N", 0.0, 0.0, 0.1854], ["N", 0.1667, 0.3333, 0.1854], ["N", 0.3333, 0.6667, 0.1854], ["N", 0.3333, 0.1667, 0.1854], ["N", 0.5, 0.5, 0.1854], ["N", 0.6667, 0.8333, 0.1854], ["N", 0.5, 0.0, 0.1854], ["N", 0.6667, 0.3333, 0.1854], ["N", 0.8333, 0.6667, 0.1854], ["N", 0.8333, 0.1667, 0.1854], ["Ga", 0.0, 0.5, 0.2284], ["Ga", 0.1667, 0.8333, 0.2284], ["Ga", 0.0, 0.0, 0.2284], ["Ga", 0.1667, 0.3333, 0.2284], ["Ga", 0.3333, 0.6667, 0.2284], ["Ga", 0.3333, 0.1667, 0.2284], ["Ga", 0.5, 0.5, 0.2284], ["Ga", 0.6667, 0.8333, 0.2284], ["Ga", 0.5, 0.0, 0.2284], ["Ga", 0.6667, 0.3333, 0.2284], ["Ga", 0.8333, 0.6667, 0.2284], ["Ga", 0.8333, 0.1667, 0.2284], ["N", 0.1667, 0.6667, 0.2425], ["N", 0.3333, 1.0, 0.2425], ["N", 0.1667, 0.1667, 0.2425], ["N", 0.3333, 0.5, 0.2425], ["N", 0.5, 0.8333, 0.2425], ["N", 0.5, 0.3333, 0.2425], ["N", 0.6667, 0.6667, 0.2425], ["N", 0.8333, 1.0, 0.2425], ["N", 0.6667, 0.1667, 0.2425], ["N", 0.8333, 0.5, 0.2425], ["N", 0.0, 0.8333, 0.2425], ["N", 1.0, 0.3333, 0.2425], ["H", 0.3333, 1.0, 0.2649], ["H", 0.1667, 0.1667, 0.2649], ["H", 0.3333, 0.5, 0.2649], ["H", 0.5, 0.8333, 0.2649], ["H", 0.6667, 0.6667, 0.2649], ["H", 0.6667, 0.1667, 0.2649], ["H", 0.8333, 0.5, 0.2649], ["H", 0.0, 0.8333, 0.2649], ["H", 1.0, 0.3333, 0.2649], ["N", 0.1118, 0.7345, 0.7618], ["O", 0.3839, 0.3935, 0.9043], ["Zr", 0.9763, 0.3322, 0.6866], ["O", 0.6599, 0.8882, 0.8388], ["Zr", 0.7289, 0.3109, 0.8656], ["O", 0.2065, 0.4011, 0.7606], ["N", 0.2869, 0.2829, 0.849], ["Si", 0.1001, 0.6952, 0.7988], ["O", 0.5975, 0.9778, 0.7111], ["O", 0.1097, 0.3838, 0.8442], ["Zr", 0.3757, 0.1969, 0.8769], ["O", 0.6129, 0.4603, 0.7942], ["O", 0.9908, 0.1557, 0.9072], ["O", 0.0511, 0.0241, 0.6586], ["Zr", 0.5505, 0.8689, 0.8851], ["O", 0.4021, 0.6997, 0.7693], ["O", 0.0047, 0.1804, 0.7034], ["N", 0.9614, 0.6427, 0.71], ["O", 0.8342, 0.3466, 0.9102], ["Si", 0.2494, 0.8453, 0.7405], ["Si", 0.9479, 0.676, 0.7458], ["O", 0.2921, 0.0053, 0.8578], ["N", 0.5417, 0.2899, 0.8517], ["N", 0.6698, 0.3502, 0.9568], ["Zr", 0.435, 0.2891, 0.8117], ["O", 0.85, 0.3367, 0.8319], ["Si", 0.0033, 0.3873, 0.8186], ["O", 0.6812, 0.8023, 0.959], ["O", 0.1348, 0.5025, 0.7058], ["Zr", 0.6396, 0.1559, 0.6877], ["O", 0.4074, 0.5862, 0.8332], ["O", 0.2322, 0.8556, 0.9598], ["O", 0.1968, 0.8974, 0.7121], ["O", 0.9934, 0.2626, 0.7985], ["Zr", 0.233, 0.246, 0.7484], ["O", 0.1729, 0.4603, 0.9039], ["Zr", 0.9509, 0.7187, 0.8687], ["O", 0.3577, 0.7061, 0.9587], ["O", 0.9882, 0.5071, 0.659], ["Zr", 0.7742, 0.6622, 0.7965], ["O", 0.1312, 0.297, 0.6578], ["O", 0.8094, 0.328, 0.7055], ["O", 0.8194, 0.5199, 0.8694], ["Zr", 0.4818, 0.7612, 0.8116], ["O", 0.9932, 0.7015, 0.9111], ["Si", 0.921, 0.9433, 0.763], ["O", 0.3742, 0.9773, 0.7557], ["O", 0.3513, 0.4196, 0.7154], ["Zr", 0.0939, 0.1945, 0.8245], ["O", 0.5686, 0.9623, 0.7838], ["Zr", 0.6519, 0.1753, 0.9321], ["Zr", 0.6362, 0.3744, 0.7524], ["Zr", 0.3012, 0.4654, 0.8673], ["O", 0.4942, 0.4945, 0.6571], ["O", 0.4752, 0.1371, 0.8022], ["O", 0.4788, 0.9961, 0.6592], ["Zr", 0.2926, 0.0281, 0.6776], ["O", 0.952, 0.8929, 0.8949], ["O", 0.2298, 0.1685, 0.6991], ["Si", 0.2764, 0.8587, 0.8473], ["O", 0.4713, 0.4929, 0.9612], ["O", 0.2339, 0.2016, 0.7945], ["Zr", 0.4473, 0.3556, 0.687], ["O", 0.0726, 0.0517, 0.7514], ["O", 0.8202, 0.181, 0.957], ["O", 0.4316, 0.2928, 0.7576], ["O", 0.8036, 0.9638, 0.7465], ["O", 0.3523, 0.1979, 0.652], ["Zr", 0.8363, 0.8071, 0.9365], ["O", 0.9696, 0.6983, 0.8145], ["Zr", 0.5493, 0.4144, 0.9316], ["O", 0.445, 0.6597, 0.8945], ["O", 0.4197, 0.8495, 0.8502], ["O", 0.5084, 0.998, 0.9613], ["O", 0.6472, 0.1106, 0.8889], ["O", 0.7456, 0.9202, 0.9006], ["O", 0.179, 0.8385, 0.6557], ["O", 0.632, 0.1944, 0.7551], ["Si", 0.368, 0.8563, 0.9471], ["O", 0.3021, 0.7553, 0.7194], ["Si", 0.5134, 0.0692, 0.7754], ["O", 0.6356, 0.4555, 0.7116], ["Si", 0.1004, 0.1604, 0.6791], ["N", 0.1733, 0.3694, 0.9579], ["O", 0.496, 0.2191, 0.9139], ["Zr", 0.3059, 0.5606, 0.7344], ["N", 0.8803, 0.7748, 0.7587], ["Zr", 0.3318, 0.5261, 0.9339], ["O", 0.8628, 0.6694, 0.9637], ["O", 0.0799, 0.5404, 0.8035], ["Si", 0.8167, 0.9139, 0.8315], ["Zr", 0.1364, 0.6811, 0.6868], ["O", 0.9075, 0.9691, 0.7995], ["O", 0.7104, 0.5817, 0.9175], ["Zr", 0.7999, 0.5131, 0.6821], ["Zr", 0.8759, 0.5347, 0.9328], ["O", 0.1379, 0.7353, 0.862], ["O", 0.8109, 0.1845, 0.6588], ["N", 0.9344, 0.0474, 0.8522], ["O", 0.8338, 0.5329, 0.7639], ["O", 0.9808, 0.9627, 0.9591], ["O", 0.8071, 0.7625, 0.8385], ["O", 0.9977, 0.4885, 0.9584], ["O", 0.6571, 0.3289, 0.658], ["O", 0.6476, 0.8384, 0.6556], ["Zr", 0.0079, 0.3151, 0.9309], ["Zr", 0.6026, 0.8555, 0.7489], ["O", 0.3182, 0.6847, 0.6593], ["O", 0.643, 0.7502, 0.7887], ["O", 0.4703, 0.1685, 0.7002], ["O", 0.2522, 0.8156, 0.8116], ["Zr", 0.5016, 0.8114, 0.6812], ["Si", 0.9093, 0.0138, 0.8884], ["O", 0.8222, 0.6535, 0.6548], ["O", 0.4118, 0.8802, 0.9132], ["O", 0.515, 0.7051, 0.7166]]}, "structure_after_r2scan": {"lattice_angstrom": [[9.567, 5.524, 0.0], [-9.567, 5.524, 0.0], [0.0, 0.0, 45.479]], "sites_fractional": [["Ga", 0.9945, 0.4986, 0.6169], ["Ga", 0.1628, 0.8304, 0.6151], ["Ga", 0.0025, 0.0001, 0.6179], ["Ga", 0.1627, 0.3285, 0.6171], ["Ga", 0.3282, 0.6654, 0.6182], ["Ga", 0.3351, 0.1724, 0.6123], ["Ga", 0.4994, 0.5009, 0.6172], ["Ga", 0.6651, 0.8327, 0.6164], ["Ga", 0.4942, 0.9967, 0.6176], ["Ga", 0.6611, 0.3307, 0.6175], ["Ga", 0.8286, 0.6656, 0.6159], ["Ga", 0.8262, 0.1644, 0.6187], ["N", 0.1622, 0.663, 0.6027], ["N", 0.3306, 0.9991, 0.6023], ["N", 0.1639, 0.1662, 0.6016], ["N", 0.3285, 0.4984, 0.6042], ["N", 0.495, 0.8316, 0.6031], ["N", 0.5028, 0.3384, 0.6012], ["N", 0.6632, 0.667, 0.6022], ["N", 0.835, 0.002, 0.6043], ["N", 0.6607, 0.1631, 0.6034], ["N", 0.8293, 0.4966, 0.6026], ["N", 0.9973, 0.8332, 0.6028], ["N", 0.9958, 0.3314, 0.6041], ["Ga", 0.1663, 0.6657, 0.5599], ["Ga", 0.3337, 0.9996, 0.5595], ["Ga", 0.1655, 0.1666, 0.5593], ["Ga", 0.3328, 0.4999, 0.5606], ["Ga", 0.4991, 0.8332, 0.5602], ["Ga", 0.5018, 0.3352, 0.5591], ["Ga", 0.666, 0.6666, 0.5598], ["Ga", 0.834, 0.0008, 0.5607], ["Ga", 0.6658, 0.1663, 0.5604], ["Ga", 0.8327, 0.4992, 0.56], ["Ga", 0.9994, 0.8337, 0.5599], ["Ga", 0.9992, 0.333, 0.5606], ["N", 0.0, 0.5, 0.5458], ["N", 0.1667, 0.8333, 0.5458], ["N", 0.0, 0.0, 0.5458], ["N", 0.1667, 0.3333, 0.5458], ["N", 0.3333, 0.6667, 0.5458], ["N", 0.3333, 0.1667, 0.5458], ["N", 0.5, 0.5, 0.5458], ["N", 0.6667, 0.8333, 0.5458], ["N", 0.5, 0.0, 0.5458], ["N", 0.6667, 0.3333, 0.5458], ["N", 0.8333, 0.6667, 0.5458], ["N", 0.8333, 0.1667, 0.5458], ["Ga", 0.0, 0.5, 0.5027], ["Ga", 0.1667, 0.8333, 0.5027], ["Ga", 0.0, 0.0, 0.5027], ["Ga", 0.1667, 0.3333, 0.5027], ["Ga", 0.3333, 0.6667, 0.5027], ["Ga", 0.3333, 0.1667, 0.5027], ["Ga", 0.5, 0.5, 0.5027], ["Ga", 0.6667, 0.8333, 0.5027], ["Ga", 0.5, 0.0, 0.5027], ["Ga", 0.6667, 0.3333, 0.5027], ["Ga", 0.8333, 0.6667, 0.5027], ["Ga", 0.8333, 0.1667, 0.5027], ["N", 0.1667, 0.6667, 0.4887], ["N", 0.3333, 1.0, 0.4887], ["N", 0.1667, 0.1667, 0.4887], ["N", 0.3333, 0.5, 0.4887], ["N", 0.5, 0.8333, 0.4887], ["N", 0.5, 0.3333, 0.4887], ["N", 0.6667, 0.6667, 0.4887], ["N", 0.8333, 1.0, 0.4887], ["N", 0.6667, 0.1667, 0.4887], ["N", 0.8333, 0.5, 0.4887], ["N", 0.0, 0.8333, 0.4887], ["N", 1.0, 0.3333, 0.4887], ["Ga", 0.1667, 0.6667, 0.4456], ["Ga", 0.3333, 1.0, 0.4456], ["Ga", 0.1667, 0.1667, 0.4456], ["Ga", 0.3333, 0.5, 0.4456], ["Ga", 0.5, 0.8333, 0.4456], ["Ga", 0.5, 0.3333, 0.4456], ["Ga", 0.6667, 0.6667, 0.4456], ["Ga", 0.8333, 1.0, 0.4456], ["Ga", 0.6667, 0.1667, 0.4456], ["Ga", 0.8333, 0.5, 0.4456], ["Ga", 0.0, 0.8333, 0.4456], ["Ga", 1.0, 0.3333, 0.4456], ["N", 0.0, 0.5, 0.4315], ["N", 0.1667, 0.8333, 0.4315], ["N", 0.0, 0.0, 0.4315], ["N", 0.1667, 0.3333, 0.4315], ["N", 0.3333, 0.6667, 0.4315], ["N", 0.3333, 0.1667, 0.4315], ["N", 0.5, 0.5, 0.4315], ["N", 0.6667, 0.8333, 0.4315], ["N", 0.5, 0.0, 0.4315], ["N", 0.6667, 0.3333, 0.4315], ["N", 0.8333, 0.6667, 0.4315], ["N", 0.8333, 0.1667, 0.4315], ["Ga", 0.0, 0.5, 0.3885], ["Ga", 0.1667, 0.8333, 0.3885], ["Ga", 0.0, 0.0, 0.3885], ["Ga", 0.1667, 0.3333, 0.3885], ["Ga", 0.3333, 0.6667, 0.3885], ["Ga", 0.3333, 0.1667, 0.3885], ["Ga", 0.5, 0.5, 0.3885], ["Ga", 0.6667, 0.8333, 0.3885], ["Ga", 0.5, 0.0, 0.3885], ["Ga", 0.6667, 0.3333, 0.3885], ["Ga", 0.8333, 0.6667, 0.3885], ["Ga", 0.8333, 0.1667, 0.3885], ["N", 0.1667, 0.6667, 0.3744], ["N", 0.3333, 1.0, 0.3744], ["N", 0.1667, 0.1667, 0.3744], ["N", 0.3333, 0.5, 0.3744], ["N", 0.5, 0.8333, 0.3744], ["N", 0.5, 0.3333, 0.3744], ["N", 0.6667, 0.6667, 0.3744], ["N", 0.8333, 1.0, 0.3744], ["N", 0.6667, 0.1667, 0.3744], ["N", 0.8333, 0.5, 0.3744], ["N", 0.0, 0.8333, 0.3744], ["N", 1.0, 0.3333, 0.3744], ["H", 0.3333, 1.0, 0.352], ["H", 0.1667, 0.1667, 0.352], ["H", 0.3333, 0.5, 0.352], ["H", 0.5, 0.8333, 0.352], ["H", 0.6667, 0.6667, 0.352], ["H", 0.6667, 0.1667, 0.352], ["H", 0.8333, 0.5, 0.352], ["H", 0.0, 0.8333, 0.352], ["H", 1.0, 0.3333, 0.352], ["Ga", 0.0015, 0.4973, 0.9982], ["Ga", 0.1706, 0.8333, 0.9982], ["Ga", 0.0002, 0.9961, 0.9981], ["Ga", 0.1692, 0.3382, 0.9982], ["Ga", 0.337, 0.6702, 0.0011], ["Ga", 0.3351, 0.1674, 0.0075], ["Ga", 0.5011, 0.5033, 0.0016], ["Ga", 0.6731, 0.8309, 0.9976], ["Ga", 0.5072, 0.003, 0.0028], ["Ga", 0.6736, 0.3377, 0.9978], ["Ga", 0.8394, 0.6654, 0.0024], ["Ga", 0.8344, 0.1665, 0.9983], ["N", 0.1677, 0.6659, 0.0133], ["N", 0.3368, 0.0006, 0.0148], ["N", 0.1668, 0.1677, 0.013], ["N", 0.3351, 0.5035, 0.0147], ["N", 0.5068, 0.8342, 0.0141], ["N", 0.5036, 0.3354, 0.0141], ["N", 0.6703, 0.6651, 0.0148], ["N", 0.8357, 0.0009, 0.013], ["N", 0.671, 0.1708, 0.0141], ["N", 0.8375, 0.4975, 0.0148], ["N", 0.0085, 0.8358, 0.0145], ["N", 0.0004, 0.3316, 0.0137], ["Ga", 0.1657, 0.6658, 0.0564], ["Ga", 0.333, 0.998, 0.058], ["Ga", 0.164, 0.1668, 0.057], ["Ga", 0.3329, 0.5003, 0.0572], ["Ga", 0.5017, 0.8327, 0.057], ["Ga", 0.5029, 0.3355, 0.0576], ["Ga", 0.6675, 0.6674, 0.0572], ["Ga", 0.8331, 0.0002, 0.056], ["Ga", 0.6686, 0.1684, 0.0568], ["Ga", 0.8343, 0.4993, 0.057], ["Ga", 0.0017, 0.8342, 0.0569], ["Ga", 0.9994, 0.3332, 0.0563], ["N", 0.0, 0.5, 0.0712], ["N", 0.1667, 0.8333, 0.0712], ["N", 0.0, 0.0, 0.0712], ["N", 0.1667, 0.3333, 0.0712], ["N", 0.3333, 0.6667, 0.0712], ["N", 0.3333, 0.1667, 0.0712], ["N", 0.5, 0.5, 0.0712], ["N", 0.6667, 0.8333, 0.0712], ["N", 0.5, 0.0, 0.0712], ["N", 0.6667, 0.3333, 0.0712], ["N", 0.8333, 0.6667, 0.0712], ["N", 0.8333, 0.1667, 0.0712], ["Ga", 0.0, 0.5, 0.1142], ["Ga", 0.1667, 0.8333, 0.1142], ["Ga", 0.0, 0.0, 0.1142], ["Ga", 0.1667, 0.3333, 0.1142], ["Ga", 0.3333, 0.6667, 0.1142], ["Ga", 0.3333, 0.1667, 0.1142], ["Ga", 0.5, 0.5, 0.1142], ["Ga", 0.6667, 0.8333, 0.1142], ["Ga", 0.5, 0.0, 0.1142], ["Ga", 0.6667, 0.3333, 0.1142], ["Ga", 0.8333, 0.6667, 0.1142], ["Ga", 0.8333, 0.1667, 0.1142], ["N", 0.1667, 0.6667, 0.1283], ["N", 0.3333, 1.0, 0.1283], ["N", 0.1667, 0.1667, 0.1283], ["N", 0.3333, 0.5, 0.1283], ["N", 0.5, 0.8333, 0.1283], ["N", 0.5, 0.3333, 0.1283], ["N", 0.6667, 0.6667, 0.1283], ["N", 0.8333, 1.0, 0.1283], ["N", 0.6667, 0.1667, 0.1283], ["N", 0.8333, 0.5, 0.1283], ["N", 0.0, 0.8333, 0.1283], ["N", 1.0, 0.3333, 0.1283], ["Ga", 0.1667, 0.6667, 0.1713], ["Ga", 0.3333, 1.0, 0.1713], ["Ga", 0.1667, 0.1667, 0.1713], ["Ga", 0.3333, 0.5, 0.1713], ["Ga", 0.5, 0.8333, 0.1713], ["Ga", 0.5, 0.3333, 0.1713], ["Ga", 0.6667, 0.6667, 0.1713], ["Ga", 0.8333, 1.0, 0.1713], ["Ga", 0.6667, 0.1667, 0.1713], ["Ga", 0.8333, 0.5, 0.1713], ["Ga", 0.0, 0.8333, 0.1713], ["Ga", 1.0, 0.3333, 0.1713], ["N", 0.0, 0.5, 0.1854], ["N", 0.1667, 0.8333, 0.1854], ["N", 0.0, 0.0, 0.1854], ["N", 0.1667, 0.3333, 0.1854], ["N", 0.3333, 0.6667, 0.1854], ["N", 0.3333, 0.1667, 0.1854], ["N", 0.5, 0.5, 0.1854], ["N", 0.6667, 0.8333, 0.1854], ["N", 0.5, 0.0, 0.1854], ["N", 0.6667, 0.3333, 0.1854], ["N", 0.8333, 0.6667, 0.1854], ["N", 0.8333, 0.1667, 0.1854], ["Ga", 0.0, 0.5, 0.2284], ["Ga", 0.1667, 0.8333, 0.2284], ["Ga", 0.0, 0.0, 0.2284], ["Ga", 0.1667, 0.3333, 0.2284], ["Ga", 0.3333, 0.6667, 0.2284], ["Ga", 0.3333, 0.1667, 0.2284], ["Ga", 0.5, 0.5, 0.2284], ["Ga", 0.6667, 0.8333, 0.2284], ["Ga", 0.5, 0.0, 0.2284], ["Ga", 0.6667, 0.3333, 0.2284], ["Ga", 0.8333, 0.6667, 0.2284], ["Ga", 0.8333, 0.1667, 0.2284], ["N", 0.1667, 0.6667, 0.2425], ["N", 0.3333, 1.0, 0.2425], ["N", 0.1667, 0.1667, 0.2425], ["N", 0.3333, 0.5, 0.2425], ["N", 0.5, 0.8333, 0.2425], ["N", 0.5, 0.3333, 0.2425], ["N", 0.6667, 0.6667, 0.2425], ["N", 0.8333, 1.0, 0.2425], ["N", 0.6667, 0.1667, 0.2425], ["N", 0.8333, 0.5, 0.2425], ["N", 0.0, 0.8333, 0.2425], ["N", 1.0, 0.3333, 0.2425], ["H", 0.3333, 1.0, 0.2649], ["H", 0.1667, 0.1667, 0.2649], ["H", 0.3333, 0.5, 0.2649], ["H", 0.5, 0.8333, 0.2649], ["H", 0.6667, 0.6667, 0.2649], ["H", 0.6667, 0.1667, 0.2649], ["H", 0.8333, 0.5, 0.2649], ["H", 0.0, 0.8333, 0.2649], ["H", 1.0, 0.3333, 0.2649], ["N", 0.1124, 0.7255, 0.7619], ["O", 0.382, 0.3881, 0.9046], ["Zr", 0.9748, 0.3248, 0.687], ["O", 0.6592, 0.8772, 0.8382], ["Zr", 0.7291, 0.3037, 0.8664], ["O", 0.205, 0.3882, 0.7604], ["N", 0.2911, 0.2817, 0.8486], ["Si", 0.1009, 0.6863, 0.7988], ["O", 0.5961, 0.9687, 0.7112], ["O", 0.1088, 0.3763, 0.845], ["Zr", 0.3775, 0.1951, 0.8766], ["O", 0.6156, 0.4538, 0.7942], ["O", 0.9874, 0.1511, 0.9066], ["O", 0.0475, 0.0168, 0.6581], ["Zr", 0.5507, 0.8645, 0.8848], ["O", 0.4021, 0.6886, 0.7692], ["O", 0.9989, 0.1697, 0.7028], ["N", 0.9627, 0.6314, 0.71], ["O", 0.8324, 0.334, 0.9108], ["Si", 0.2504, 0.8359, 0.7406], ["Si", 0.949, 0.6658, 0.7456], ["O", 0.2955, 0.0082, 0.855], ["N", 0.5457, 0.2888, 0.8519], ["N", 0.668, 0.3444, 0.9565], ["Zr", 0.4389, 0.2806, 0.8112], ["O", 0.8516, 0.336, 0.8327], ["Si", 0.0037, 0.3802, 0.8193], ["O", 0.6914, 0.8034, 0.9589], ["O", 0.1376, 0.4938, 0.7053], ["Zr", 0.6377, 0.1471, 0.6892], ["O", 0.4001, 0.5841, 0.8334], ["O", 0.232, 0.8516, 0.9598], ["O", 0.198, 0.8868, 0.7119], ["O", 0.9925, 0.2545, 0.7994], ["Zr", 0.236, 0.2353, 0.7488], ["O", 0.1716, 0.4557, 0.9043], ["Zr", 0.954, 0.7171, 0.8695], ["O", 0.3588, 0.7033, 0.9589], ["O", 0.988, 0.5017, 0.659], ["Zr", 0.7772, 0.655, 0.7964], ["O", 0.1296, 0.29, 0.6579], ["O", 0.8082, 0.3219, 0.7055], ["O", 0.8315, 0.5148, 0.8748], ["Zr", 0.4798, 0.7564, 0.8115], ["O", 0.9938, 0.7108, 0.9128], ["Si", 0.923, 0.9333, 0.7624], ["O", 0.3723, 0.9689, 0.7562], ["O", 0.3552, 0.4101, 0.7162], ["Zr", 0.0973, 0.1886, 0.8245], ["O", 0.5714, 0.9544, 0.7824], ["Zr", 0.6505, 0.1673, 0.9324], ["Zr", 0.6395, 0.3679, 0.7521], ["Zr", 0.3001, 0.4611, 0.8675], ["O", 0.4915, 0.4882, 0.657], ["O", 0.4877, 0.1338, 0.8015], ["O", 0.4781, 0.9908, 0.6597], ["Zr", 0.2918, 0.0211, 0.6779], ["O", 0.9541, 0.8927, 0.8942], ["O", 0.2266, 0.1598, 0.6988], ["Si", 0.2797, 0.859, 0.8467], ["O", 0.4706, 0.4889, 0.9613], ["O", 0.2355, 0.191, 0.7945], ["Zr", 0.4486, 0.349, 0.6866], ["O", 0.0752, 0.0407, 0.751], ["O", 0.8193, 0.1744, 0.9574], ["O", 0.4354, 0.2845, 0.7584], ["O", 0.8064, 0.9551, 0.7459], ["O", 0.3504, 0.1902, 0.6521], ["Zr", 0.8475, 0.8065, 0.9363], ["O", 0.971, 0.6895, 0.8149], ["Zr", 0.549, 0.4105, 0.9316], ["O", 0.4416, 0.6549, 0.8947], ["O", 0.4241, 0.8526, 0.8499], ["O", 0.5075, 0.9946, 0.9616], ["O", 0.646, 0.1023, 0.8889], ["O", 0.7445, 0.9147, 0.8997], ["O", 0.1774, 0.832, 0.6557], ["O", 0.6307, 0.1843, 0.7524], ["Si", 0.3678, 0.8527, 0.9471], ["O", 0.3022, 0.7452, 0.7196], ["Si", 0.5173, 0.0621, 0.7741], ["O", 0.6367, 0.4494, 0.7116], ["Si", 0.0971, 0.1519, 0.6789], ["N", 0.1723, 0.3659, 0.958], ["O", 0.5009, 0.2176, 0.9131], ["Zr", 0.3052, 0.5493, 0.7347], ["N", 0.8801, 0.7638, 0.7584], ["Zr", 0.3321, 0.5231, 0.9339], ["O", 0.8657, 0.6638, 0.9632], ["O", 0.0824, 0.5327, 0.804], ["Si", 0.8171, 0.905, 0.8309], ["Zr", 0.1392, 0.6748, 0.6868], ["O", 0.9081, 0.9561, 0.799], ["O", 0.7086, 0.5788, 0.9177], ["Zr", 0.8002, 0.5084, 0.6819], ["Zr", 0.8736, 0.5294, 0.9302], ["O", 0.1435, 0.7411, 0.8633], ["O", 0.8077, 0.1791, 0.659], ["N", 0.9324, 0.0414, 0.8513], ["O", 0.8366, 0.5238, 0.7642], ["O", 0.9894, 0.9639, 0.9591], ["O", 0.8087, 0.7547, 0.8388], ["O", 0.9923, 0.4839, 0.9575], ["O", 0.6535, 0.3254, 0.6584], ["O", 0.6489, 0.8348, 0.6559], ["Zr", 0.0063, 0.3097, 0.9309], ["Zr", 0.6063, 0.8412, 0.7493], ["O", 0.3191, 0.6802, 0.6591], ["O", 0.6432, 0.7421, 0.7884], ["O", 0.4681, 0.1619, 0.7004], ["O", 0.2534, 0.8065, 0.8117], ["Zr", 0.502, 0.8038, 0.6816], ["Si", 0.9072, 0.01, 0.8876], ["O", 0.8207, 0.6496, 0.6551], ["O", 0.4126, 0.877, 0.9133], ["O", 0.5145, 0.6954, 0.7163]]}, "definitions": "The barrier for holes is the channel's valence edge less the insulator's, and that for electrons is the insulator's conduction edge less the channel's. By our own rule, the glass's valence edge passes over one filled level for every 20 anions, which in oxides usually puts it 0.2 to 0.7 eV under the highest, and with nitrogen can put it further. Its conduction edge passes over up to as many empty levels that are spread over fewer than ten atoms.", "run_times": ["r²SCAN and HSE06 on the channel's crystal (4 atoms): 11 s on 16 vCPUs (Intel Xeon).", "melt, quench and vibrations of the glass with PET-MAD, 6 runs (105 atoms): 953 to 1,936 s each on 4 vCPUs (AMD EPYC, Intel Xeon).", "r²SCAN relaxation of the glass in the DFT code, 6 runs (105 atoms): 197 to 907 s each on 16 vCPUs (AMD EPYC, Intel Xeon).", "levels of the glass in the DFT code, once with HSE06 and twice with dielectric-dependent PBE0, 6 runs (105 atoms): 199 to 550 s each on 16 vCPUs (AMD EPYC, Intel Xeon).", "melt and quench of the insulator on the channel with PET-MAD, 10 runs (284 atoms): 659 to 1,683 s each on 16 vCPUs (AMD EPYC, Intel Xeon).", "r²SCAN relaxation of the stack in the DFT code, 10 runs (374 atoms): 329 to 1,297 s each on 16 vCPUs (Intel Xeon)."]}